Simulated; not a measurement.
{"formula": "Y4SiAsTe2", "space_group": "P2/m", "property": "optical response and colour of a metal", "method": {"name": "r²SCAN+rVV10", "program": "dft", "known_error": "In our tests on 21 metals, its reflectance near 633 nm missed the measured one by 4 percentage points in the median, but by 19 to 28 in copper, TiN and AuAl₂, and in an earlier test by 38 in VN."}, "notes": ["The spectrum is that of independent particles, without local fields or spin–orbit coupling. The free electrons' damping isn't calculated, but taken as 0.1 eV. The transitions between bands are smeared by 0.1 eV, and their lifetimes, which would smooth peaks and dips, are left out.", "A reflectance is a flat surface's at normal incidence, and the colour is that of its mirror reflection in daylight. They and ε are means over polarisations. The film is free-standing and has that mean ε, and the sunlight is AM1.5G. The sphere is far smaller than the wavelength, and a value for a range is a mean over photon energy.", "The lowest plasmon is taken as the first energy at which ε₁ rises through zero with an ε₂ under 2, or under 5 if that zero is sharp. The strongest peak of energy loss can lie far higher."], "structure": {"cell": {"a": 7.281, "b": 4.203, "c": 7.442, "beta": 108.94}, "sites": [["Y", "2m", 0.2564, 0, 0.7813], ["Y", "2n", 0.236, 0.5, 0.2191], ["Si", "1a", 0, 0, 0], ["As", "1e", 0.5, 0.5, 0], ["Te", "1f", 0, 0.5, 0.5], ["Te", "1g", 0.5, 0, 0.5]], "relaxed_in": "r²SCAN+rVV10", "starting_structure": "a calculated one from the Alexandria database"}, "values": {"unscreened_plasma_energy_of_free_electrons_eV": 3.47, "least_unscreened_plasma_energy_over_polarisations_eV": 3.06, "polarisation_of_plasmon_and_onset": "in the direction in which the crystal conducts best", "lowest_plasmon_eV": 0.98, "interband_onset_eV": null, "width_of_clear_window_above_plasmon_eV": 0.02, "reflectance_percent": {"450 nm": 33, "550 nm": 34, "633 nm": 35, "650 nm": 35}, "permittivity_at_633_nm": {"ε1": 7.4, "ε2": 9.2}, "interband_ε2": {"0.5 eV": 0.83, "0.75 eV": 0.28, "1 eV": 0.48, "1.25 eV": 2.4, "1.5 eV": 6.7, "2 eV": 9.0, "3 eV": 8.1, "5 eV": 10}, "colour_CIELAB": {"L*": 65, "a*": 1, "b*": 1, "C*": 2}, "sunlight_absorbed_by_an_opaque_piece_percent": 63, "daylight_through_a_10_nm_film_percent": 44, "width_of_hyperbolic_range_eV": 0.06, "absorption_of_a_small_sphere_in_water_um2_per_um3": {"400 to 700 nm": 13, "700 to 1350 nm": 6.0}, "mean_interband_ε2_from_800_to_2500_nm": 1.9}, "ground_state": {"method": "r²SCAN+rVV10", "program": "dft", "energy_above_hull_meV_per_atom": 0, "magnetic_order": "none"}, "notes_on_the_results": {"notes": ["The free electrons' plasma energy is 3.47 eV (3.7 along b, 3.6 along a and 3.1 perpendicular to the ab plane). The plasmon is given for light polarised in the direction in which the crystal conducts best. With the transitions between bands, the lowest plasmon lies at 0.98 eV, where that polarisation's ε₁ rises through zero and ε₂, with the free electrons' part, is 2.3. With such a loss a zero counts only if its width is under a fifth of its energy, and this one's width is 0.12 eV, which depends on the assumed damping.", "Up to 8 eV, the mean ε₂ of the transitions between bands has local peaks of 9.1 at 1.9 eV and 10 at 4.8 eV. For light polarised in the direction in which the crystal conducts best, the ε₂ of the transitions between bands is already over 1 at 0.3 eV, the lowest energy that is looked at, so no onset is given. But it falls under 1 higher up. Counting only energies below 5 eV, it stays there longest from 0.48 eV, and that stretch ends at 1.00 eV. It stays under 1 from the plasmon up to 1.00 eV, which is a clear window of 0.02 eV, less than the transitions are smeared by.", "At 633 nm, depending on the polarisation, the reflectance runs from 33 to 36%, a contrast of 3 points.", "Between 0.5 and 5 eV, a small sphere of it in water absorbs with its most prominent peak at 0.91 eV, where its cross-section for each volume is 31 μm² per μm³ and ε is −3.8 + 2.0i for the polarisation that absorbs most. By 5 eV that cross-section has risen further, to 41. The sphere's plasmon needs ε₁ near −3.5 and a small ε₂.", "From 0.90 eV to 0.96 eV the crystal is hyperbolic: ε₁ is negative for one polarisation and positive for another, and in both larger in size than ε₂. The loss matters least at 0.92 eV, where ε is −3.3 + 2.0i along a and 2.1 + 1.3i perpendicular to the ab plane. Its lower end is set by the positive ε₁, and just beyond it ε is 1.2 + 1.4i perpendicular to the ab plane. Its upper end is set by the negative ε₁, and just beyond it ε is −1.4 + 1.7i along a."]}, "run_times": {"this_property": ["r²SCAN+rVV10 single point with independent-particle optics (8 atoms, 250 k-points, 129 bands, k·p interpolation between the k-points): 36 s on 16 vCPUs (AMD EPYC)."]}}